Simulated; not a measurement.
{"material": "amorphous Ta₆₄Si₃₀Te₆ oxide", "family": "optical oxide films and glasses", "design": {"base": "Ta", "second": "Si", "second_percent": 30, "third": "Te", "third_percent": 6, "fourth": null, "fourth_percent": 0}, "nominal_atomic_percent": {"O": 69.88, "Si": 9.04, "Ta": 19.28, "Te": 1.81}, "method": "One cell of this glass, which learned potentials quenched from the melt and DFT then relaxed. One cell's values scatter about the glass's. Springs kept the hot anions from pairing. So fast a quench leaves more disorder than a real glass has, and the composition may really crystallise or unmix. VASP then calculated the cells in r²SCAN+rVV10 at one k-point, without spin. A cell counts as relaxed if no force is over 0.15 eV/Å. A learned potential proposes how the ions follow a strain or a field, and directions in which it slides are pinned. That can leave one cell's modulus a fifth too high. The moduli are Voigt's averages, an upper bound. Neighbours are counted within 1.32 times the cation's usual distance to its three nearest anions, and their means are over the cations. The mean bond length averages each kind of bond's median. The formation energy is from the elements' crystals and molecules, whose runs had their own cutoff and k-meshes, with no correction. The electrons' responses are plain r²SCAN's. The spectrum is of independent electrons on a finer mesh, with the empty bands raised by HSE06's shift. Tauc's line is fitted where α is 30,000 to 200,000 per cm, and no gap is given where it ends well below the cells' lowest transitions. The index is at 633 nm, from ε∞ in a finite field, with that spectrum's dispersion.", "check_against_measurements": {"summary": "Against measurements on dense films and bulk glasses of oxides and oxynitrides, this method's mean error, and its root-mean-square error in a change, were: density 1% low and 5% (45 cases); Young's modulus 18% low and 21% (29 cases); index 1% high and 3% (34 cases); dielectric constant κ 3% low and 37% (76 cases); Tauc gap 13% low and 23% (31 cases, and 1 with no value). Over amorphous materials of all sorts, they were 1% high and 2% for 50 bond lengths, and 1% high and 13% for 53 coordination numbers. No formation energy or thermal conductivity was compared.", "properties": {"density": {"bar": "met", "least_change_taken_as_resolved": "12%"}, "Young's modulus": {"bar": "missed, with an error in a change of 21% (23% among films), against a bar of 11% and 64% for predicting no change", "least_change_taken_as_resolved": "26%"}, "refractive index": {"bar": "missed, with an error in a change of 4.1% among films, against a bar of 3.5% and 19% for predicting no change", "least_change_taken_as_resolved": "7%"}, "dielectric constant κ": {"bar": "missed, with an error in a change of 37% (45% among films), against a bar of 15% and 90% for predicting no change", "least_change_taken_as_resolved": "57%"}, "Tauc gap": {"bar": "missed, with an error in a change of 23%, against a bar of 9% and 39% for predicting no change", "least_change_taken_as_resolved": "26%"}, "mean bond length": {"bar": "missed, with an error in a change of 2.7% among films, against a bar of 2% and 22% for predicting no change", "least_change_taken_as_resolved": "4%"}, "mean coordination number": {"bar": "missed, with an error in a change of 13% (15% among films), against a bar of 10% and 69% for predicting no change", "least_change_taken_as_resolved": "17%"}}}, "atoms_in_the_cell": {"O": 70, "Si": 9, "Ta": 20, "Te": 1}, "density_g_per_cm3": 5.881, "youngs_modulus_gpa": 72.237, "mean_coordination": 4.967, "mean_bond_length_angstrom": 1.862, "formation_energy_ev_per_atom": -2.92, "static_dielectric_constant": 12.656, "refractive_index": 1.914, "tauc_gap_ev": 4.351, "bulk_modulus_gpa": 51.505, "shear_modulus_gpa": 28.524, "electronic_dielectric_constant": 3.534, "hse06_gap_between_levels_at_gamma_ev": 4.718, "failures": [], "structure_from_the_learned_potential": {"cubic_cell_side_angstrom": 11.323, "positions_angstrom": {"O": [[8.403, 5.783, 6.469], [9.749, 7.052, 4.295], [1.231, 8.834, 5.458], [3.56, 6.569, 5.075], [7.252, 9.085, 7.977], [9.049, 2.656, 6.79], [8.06, 8.715, 3.31], [9.868, 7.282, 1.575], [9.346, 2.468, 1.59], [9.222, 1.224, 4.731], [0.733, 2.027, 10.155], [4.09, 1.767, 6.171], [9.958, 4.916, 2.257], [1.687, 7.161, 1.527], [5.321, 8.134, 6.446], [6.622, 2.335, 3.66], [6.643, 3.906, 6.064], [2.052, 9.645, 2.712], [0.685, 2.285, 1.364], [3.285, 9.191, 7.575], [0.304, 5.428, 0.374], [9.776, 9.521, 9.316], [0.606, 10.291, 0.658], [9.754, 3.525, 10.44], [2.246, 4.347, 2.189], [0.491, 2.234, 6.401], [0.932, 9.012, 8.363], [4.256, 7.454, 8.958], [9.913, 7.59, 7.478], [2.148, 0.452, 7.429], [3.856, 8.968, 1.374], [0.21, 3.579, 3.985], [6.181, 6.236, 5.064], [4.611, 0.0, 2.069], [5.329, 9.465, 9.924], [10.139, 5.113, 8.397], [3.37, 2.287, 3.467], [5.231, 4.247, 9.814], [2.628, 3.788, 10.968], [0.968, 6.107, 3.941], [4.931, 8.46, 3.906], [6.427, 1.629, 10.169], [9.409, 6.212, 10.656], [2.777, 8.752, 10.513], [2.387, 4.042, 5.794], [1.96, 6.247, 10.0], [1.881, 6.586, 7.291], [11.001, 5.46, 6.025], [3.505, 1.575, 10.173], [5.155, 10.849, 7.197], [1.015, 0.866, 3.586], [0.034, 8.091, 11.036], [9.418, 11.214, 7.422], [0.214, 11.02, 5.886], [7.544, 5.996, 2.148], [6.219, 6.684, 10.318], [5.168, 0.093, 4.414], [8.694, 4.029, 4.165], [7.715, 4.705, 9.409], [6.073, 5.801, 7.757], [10.594, 9.538, 3.556], [2.406, 3.12, 8.445], [6.703, 1.21, 6.123], [9.012, 9.266, 5.651], [3.919, 6.362, 0.4], [2.876, 10.526, 4.755], [8.769, 9.31, 0.601], [5.222, 2.596, 1.288], [9.92, 0.461, 10.99], [6.312, 8.246, 0.982]], "Si": [[9.407, 8.643, 4.239], [10.65, 6.704, 0.281], [6.824, 5.473, 6.36], [5.216, 0.599, 5.998], [2.214, 2.576, 9.99], [6.263, 5.417, 9.332], [9.266, 4.887, 9.727], [9.876, 6.022, 7.096], [5.0, 7.347, 5.107]], "Ta": [[10.187, 1.194, 6.295], [1.885, 8.857, 0.863], [9.021, 9.31, 7.573], [1.927, 5.815, 5.606], [2.246, 5.442, 0.582], [5.25, 9.161, 8.051], [2.356, 7.612, 8.879], [10.251, 9.882, 11.056], [5.016, 1.654, 2.915], [10.582, 5.353, 4.012], [3.966, 9.948, 3.259], [7.988, 7.767, 1.713], [10.532, 2.149, 0.126], [2.333, 2.252, 6.828], [1.677, 9.934, 6.944], [5.074, 2.563, 10.684], [0.885, 10.39, 4.133], [7.754, 2.555, 5.354], [4.887, 7.942, 11.079], [1.483, 2.735, 2.958]], "Te": [[8.249, 4.034, 2.242]]}}, "structure_relaxed_by_dft": {"cubic_cell_side_angstrom": 11.306, "positions_angstrom": {"O": [[8.396, 5.739, 6.467], [9.718, 7.057, 4.316], [1.207, 8.812, 5.473], [3.56, 6.56, 5.048], [7.239, 9.027, 7.976], [9.04, 2.667, 6.798], [8.012, 8.692, 3.305], [9.871, 7.271, 1.606], [9.333, 2.452, 1.601], [9.241, 1.224, 4.735], [0.722, 2.024, 10.123], [4.127, 1.777, 6.179], [9.917, 4.882, 2.24], [1.689, 7.152, 1.539], [5.287, 8.114, 6.431], [6.637, 2.302, 3.648], [6.617, 3.875, 6.043], [2.047, 9.62, 2.716], [0.696, 2.272, 1.355], [3.271, 9.167, 7.589], [0.308, 5.417, 0.389], [9.754, 9.471, 9.322], [0.607, 10.306, 0.667], [9.738, 3.551, 10.444], [2.247, 4.343, 2.199], [0.507, 2.242, 6.385], [0.926, 9.018, 8.383], [4.263, 7.434, 8.953], [9.922, 7.587, 7.419], [2.158, 0.467, 7.401], [3.844, 8.964, 1.372], [0.196, 3.592, 3.985], [6.193, 6.225, 5.048], [4.583, 0.007, 2.053], [5.312, 9.475, 9.92], [10.161, 5.132, 8.393], [3.361, 2.282, 3.477], [5.233, 4.252, 9.819], [2.63, 3.778, 10.954], [0.963, 6.125, 3.912], [4.941, 8.435, 3.876], [6.422, 1.611, 10.135], [9.403, 6.231, 10.648], [2.797, 8.733, 10.504], [2.389, 4.051, 5.757], [1.959, 6.227, 9.987], [1.875, 6.595, 7.271], [10.987, 5.444, 5.99], [3.487, 1.547, 10.154], [5.145, 10.809, 7.173], [1.016, 0.87, 3.601], [0.053, 8.092, 11.044], [9.426, 11.197, 7.447], [0.212, 11.002, 5.885], [7.549, 5.974, 2.118], [6.227, 6.701, 10.3], [5.148, 0.077, 4.404], [8.651, 4.013, 4.14], [7.718, 4.73, 9.371], [6.048, 5.786, 7.735], [10.563, 9.521, 3.558], [2.416, 3.129, 8.426], [6.727, 1.169, 6.106], [8.949, 9.29, 5.637], [3.921, 6.359, 0.414], [2.856, 10.496, 4.761], [8.755, 9.315, 0.639], [5.21, 2.58, 1.276], [9.88, 0.468, 10.962], [6.286, 8.249, 0.998]], "Si": [[9.359, 8.642, 4.237], [10.643, 6.703, 0.303], [6.813, 5.443, 6.347], [5.223, 0.587, 5.987], [2.213, 2.569, 9.967], [6.254, 5.422, 9.317], [9.266, 4.906, 9.712], [9.873, 6.009, 7.071], [5.003, 7.328, 5.083]], "Ta": [[10.188, 1.208, 6.316], [1.87, 8.85, 0.864], [9.009, 9.294, 7.563], [1.915, 5.828, 5.579], [2.253, 5.436, 0.595], [5.251, 9.132, 8.045], [2.347, 7.604, 8.87], [10.232, 9.88, 11.05], [5.008, 1.648, 2.912], [10.559, 5.367, 3.974], [3.965, 9.929, 3.249], [7.97, 7.758, 1.696], [10.514, 2.154, 0.121], [2.359, 2.276, 6.796], [1.677, 9.935, 6.952], [5.066, 2.544, 10.655], [0.877, 10.364, 4.138], [7.757, 2.537, 5.338], [4.869, 7.948, 11.064], [1.473, 2.731, 2.966]], "Te": [[8.219, 4.003, 2.231]]}}, "run_times": ["melt and quench on the learned potential PET-MAD-S 1.6 (with VASP's single points, to correct its pressure), 6 runs (96 to 103 atoms): 5,785 to 8,170 s each on 4 vCPUs (Intel Xeon).", "r²SCAN+rVV10 relaxation in VASP, 6 runs (96 to 103 atoms): 540 to 1,707 s each on 16 vCPUs (AMD EPYC, Intel Xeon).", "r²SCAN response to a field in VASP, 4 runs (96 to 103 atoms): 1,344 to 3,962 s each on 16 vCPUs (AMD EPYC, Intel Xeon).", "r²SCAN+rVV10 force constants in VASP, 4 runs (96 to 103 atoms): 528 to 2,873 s each on 16 vCPUs (AMD EPYC, Intel Xeon).", "r²SCAN+rVV10 elastic constants in VASP, 6 runs (96 to 103 atoms): 804 to 1,997 s each on 16 vCPUs (AMD EPYC, Intel Xeon).", "HSE06 levels in VASP, 4 runs (96 to 103 atoms): 237 to 448 s each on 16 vCPUs (AMD EPYC).", "r²SCAN optical spectrum in VASP, 4 runs (96 to 103 atoms): 772 to 1,181 s each on 16 vCPUs (AMD EPYC, Intel Xeon).", "r²SCAN response to a field in VASP (again, by damped steps, as the Born charges had missed their sum rule) (96 atoms): 2,239 s on 16 vCPUs (Intel Xeon)."]}